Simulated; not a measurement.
{"formula": "Ba2SrPd4Bi3", "space_group": "P-4m2", "property": "optical response and colour of a metal", "method": {"name": "r²SCAN+rVV10", "program": "dft", "known_error": "In our tests on 21 metals, its reflectance near 633 nm missed the measured one by 4 percentage points in the median, but by 19 to 28 in copper, TiN and AuAl₂, and in an earlier test by 38 in VN."}, "notes": ["The spectrum is that of independent particles, without local fields or spin–orbit coupling. The free electrons' damping isn't calculated, but taken as 0.1 eV. The transitions between bands are smeared by 0.1 eV, and their lifetimes, which would smooth peaks and dips, are left out.", "A reflectance is a flat surface's at normal incidence, and the colour is that of its mirror reflection in daylight. They and ε are means over polarisations. The film is free-standing and has that mean ε, and the sunlight is AM1.5G. The sphere is far smaller than the wavelength, and a value for a range is a mean over photon energy. The dip is the lowest clear local minimum from 390 to 750 nm, and its place is only rough.", "The lowest plasmon is taken as the first energy at which ε₁ rises through zero with an ε₂ under 2, or under 5 if that zero is sharp. The strongest peak of energy loss can lie far higher. Over 8 eV ε₁ often grazes zero, so the plasmon can be many eV wide, and another zero could have counted. Its energy hasn't been tested against measurement."], "values": {"unscreened_plasma_energy_of_free_electrons_eV": 2.81, "least_unscreened_plasma_energy_over_polarisations_eV": 2.02, "polarisation_of_plasmon_and_onset": "across c", "lowest_plasmon_eV": 11.03, "interband_onset_eV": null, "reflectance_percent": {"450 nm": 45, "550 nm": 39, "633 nm": 42, "650 nm": 43}, "permittivity_at_633_nm": {"ε1": 3.2, "ε2": 11}, "dip_in_reflectance": {"wavelength_nm": 520, "reflectance_percent": 38}, "interband_ε2": {"0.5 eV": 46, "0.75 eV": 27, "1 eV": 17, "1.25 eV": 12, "1.5 eV": 19, "2 eV": 11, "3 eV": 9.7, "5 eV": 6.8}, "colour_CIELAB": {"L*": 69, "a*": 5, "b*": -4, "C*": 7}, "sunlight_absorbed_by_an_opaque_piece_percent": 53, "daylight_through_a_10_nm_film_percent": 38, "width_of_hyperbolic_range_eV": 0.0, "absorption_of_a_small_sphere_in_water_um2_per_um3": {"400 to 700 nm": 19, "700 to 1350 nm": 7.3}, "mean_interband_ε2_from_800_to_2500_nm": 22}, "structure": {"cell": {"a": 4.864, "c": 11.368}, "sites": [["Ba", "2g", 0, 0.5, 0.2748], ["Sr", "1a", 0, 0, 0], ["Pd", "1c", 0.5, 0.5, 0.5], ["Pd", "1d", 0, 0, 0.5], ["Pd", "2g", 0, 0.5, 0.8574], ["Bi", "1b", 0.5, 0.5, 0], ["Bi", "2g", 0, 0.5, 0.6188]], "relaxed_in": "r²SCAN+rVV10", "starting_structure": "a calculated one from the Alexandria database"}, "ground_state": {"method": "r²SCAN+rVV10", "program": "dft", "energy_above_hull_meV_per_atom": 40, "magnetic_order": "none"}, "notes_on_the_results": {"notes": ["The free electrons' plasma energy is 2.81 eV (3.1 across c and 2.0 along c). The plasmon is given for light polarised across c, where the crystal conducts best. That polarisation's ε₁ first rises through zero at 1.04 eV, but with an ε₂ of 12 that is too damped to count as a plasmon. The lowest zero that is sharp, or has little loss, is the plasmon at 11.03 eV.", "Up to 8 eV, the mean ε₂ of the transitions between bands has local peaks of 47 at 0.5 eV, 19 at 1.5 eV and 13 at 2.7 eV. For light polarised across c, the ε₂ of the transitions between bands is already over 1 at 0.3 eV, the lowest energy that is looked at, so no onset is given. A clear window, in which it stays under 1 just above the plasmon, is looked for only where the plasmon lies under 5 eV.", "At 633 nm, by axis, ε is 6.1 + 12i across c and −2.7 + 9.4i along c. Depending on the polarisation, it reflects 39% across c and 48% along c, a contrast of 9 points.", "The absorption of a small sphere of it in water has no strong, clear peak between 0.5 and 5 eV, but rises to 60 μm² per μm³ by 5 eV. The sphere's plasmon needs ε₁ near −3.5 and a small ε₂.", "From 1.47 eV to 2.21 eV, ε₁ is negative for one polarisation and positive for another, and that is the widest of several such stretches. But to count as hyperbolic it has to be larger in size than ε₂ in both, and no such range is 0.05 eV wide. Within that stretch it comes nearest at 1.87 eV, where ε is 5.8 + 11i across c and −5.1 + 9.8i along c."]}, "run_times": {"this_property": ["r²SCAN+rVV10 single point with independent-particle optics (10 atoms, 256 k-points, 128-point k-mesh for the optics, 185 bands, k·p interpolation between the k-points): 2.4 min on 4 vCPUs (AMD EPYC)."]}}